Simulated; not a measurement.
{"formula": "NaBr3", "space_group": "Pnma", "property": "spin–orbit splittings at the band edges", "method": {"name": "r²SCAN with spin–orbit coupling", "program": "dft", "known_error": "In our tests on 11 semiconductors with no atom heavier than tellurium, r²SCAN's split-off energies were typically 5% under the measured ones (in Carrier and Wei, arXiv:cond-mat/0403409), while its gaps are usually too narrow, and its spin splittings have had only one test against measurement (Sakano et al., arXiv:1205.3005)."}, "notes": ["The bands, and so the gap, were made self-consistent with spin–orbit coupling, with no atom moved.", "The crystal has an inversion, which with time reversal keeps every level twofold, so no band's spins are split.", "Coordinates of k are in the reciprocal axes of the conventional cell.", "The remaining notes are on the crystal's structure and ground state.", "The gap of a halide in r²SCAN+rVV10 is typically 25 to 35% too narrow, by our tests."], "values": {"r²SCAN_gap_without_the_coupling_eV": 2.4, "r²SCAN_gap_with_the_coupling_eV": 2.33, "valence_top_at": "Γ", "conduction_bottom_at": "near k = (0.46, 0, 0)", "valence_spin_splitting_meV": 0, "valence_spin_splitting_coefficient_α_eV_Å": 0, "conduction_spin_splitting_meV": 0, "conduction_spin_splitting_coefficient_α_eV_Å": 0}, "structure": {"cell": {"a": 8.82, "b": 5.718, "c": 9.945}, "sites": [["Na", "4c", 0.152, 0.25, 0.0495], ["Br", "4c", 0.1429, 0.25, 0.4456], ["Br", "4c", 0.3778, 0.25, 0.6161], ["Br", "4c", 0.4261, 0.25, 0.2136]], "relaxed_in": "r²SCAN+rVV10", "starting_structure": "a guess, made by putting other elements into another crystal's structure, and relaxing or resizing it with learned potentials"}, "ground_state": {"method": "r²SCAN+rVV10", "program": "dft", "energy_above_hull_meV_per_atom": 57, "magnetic_order": "none"}, "notes_on_the_results": {"notes": ["Without the coupling, neither edge is a threefold level that lies clear of the other bands, so no split-off energy is given."]}, "run_times": {"this_property": ["r²SCAN single point, 2 runs (16 atoms): 7 s (24 k-points) and 11 s (90 k-points) on 4 vCPUs (AMD EPYC).", "r²SCAN single point with band energies (16 atoms, 24 k-points, bands at 58 k-points): 15 s on 16 vCPUs (Intel Xeon).", "r²SCAN single point with band energies (16 atoms, 24 k-points, bands at 20 k-points): 22 s on 4 vCPUs (AMD EPYC).", "r²SCAN+SOC single point with band energies (16 atoms, 24 k-points, with a search for the band edges over many further k-points): 22 s on 16 vCPUs (Intel Xeon).", "Together these used 13 vCPU-minutes."]}}